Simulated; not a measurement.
{"property": "migration barrier of a dopant or an impurity", "host": "SiO2", "host_structure": "α-quartz", "guest": "Na", "defect": "interstitial Na", "charge": 1, "unpaired_electrons": 0, "choice_of_charge": "Only this charge was tried. It needn't be the stable one at a given Fermi level.", "definition": "The highest point of the lowest path that was found on which the guest can travel without end in at least one direction, counted from the defect's lowest form (a form is a relaxed local minimum), at a fixed charge and spin. As for diffusion in equilibrium, the path needn't pass through that form, though a guest that starts there has to get out of it first. The guest may take a host atom's site while that atom stays beside it (within 3.3 Å for the lowest form, unless the path has a lower one, and about 4.7 Å on the way, or 0.3 Å more in the larger cell). It leaves out the energy to form the defect, and any trapping at others.", "method": "Plane-wave PAW DFT in our DFT code, on the host's r²SCAN lattice, with the supercell fixed and all atoms free. Forms were relaxed from many starts and joined by climbing-image elastic bands, in r²SCAN at 420 eV, in 72 sites with one mean-value k-point. The search then went on from its low forms and hops in 243 sites with the Γ point. In all it took 74 relaxations and 26 bands in r²SCAN. r²SCAN's barrier is from single points on the deciding structures, at 520 eV with one mean-value k-point. HSE06's adds to each of those the change from r²SCAN to HSE06 in the 72-site cell, where both relaxed the forms and the bands. HSE06 had no search of its own. The barrier has no spin polarisation. Single points at 420 eV, with the searches' k-points, then tested the lowest form and the highest saddle against r²SCAN's triplet and, if that lay under 2.5 eV above, against a start with opposite spins. Warnings about magnetism can come from those. A charged cell has a uniform background, and no correction, which would nearly cancel in a barrier. There is no zero-point, thermal, spin–orbit or added dispersion term.", "known_errors": "Against measured barriers of interstitials, r²SCAN missed 13 in covalent semiconductors, mostly silicon, by 0.11 eV on average (at worst 0.75 too low); 5 of H, Li and He in TiO₂, SnO₂ and In₂O₃ by 0.42 eV on average (at worst 1.15 too low); and 10 loosely measured ones, most in nitrides, by 0.43 eV on average (at worst 1.15 too low). HSE06 did about as well. None was of a halogen or in HfO₂, ZrO₂ or Al₂O₃, and a measured barrier can include trapping or be along a harder direction. The search can miss a lower form or path. A second one, with other random starts and twice the effort, moved 3 of 97 barriers by over 0.1 eV. VASP, on the same structures, came within 0.02 eV of 18 r²SCAN barriers of closed-shell defects in hosts with a gap, on average, and 0.11 at worst.", "migration_barrier_eV": {"r2SCAN": 0.12, "HSE06": 0.12}, "r2SCAN_barrier_is_for_travel": "along [0 0 1]", "directions": {"about": "These are r²SCAN's as relaxed, and those by extent count from form A. Directions and planes are in the conventional cell, and stand for their equivalents, which together may span more dimensions than one path does. All but the lowest had a lighter search, and so are upper bounds.", "r2SCAN_barriers_by_extent_of_travel_eV": {"along [0 0 1]": 0.12, "in all three dimensions": 0.95}}, "path": {"about": "Structures and energies here are r²SCAN's as relaxed, before the final single points, and energies count from form A. A letter stands for all of a form's copies by symmetry, and a hop may be taken either way. Up to five of the lowest forms are listed, with those on the path. Other atoms than those named may lie well off their sites.", "forms": {"A": {"r2SCAN_energy_eV": 0.0, "is": "Na between the sites. Nearest to the guest are 2 O at 2.16 Å and 4 O at 2.40 to 2.44 Å."}}, "hops": [{"hop": 1, "between": ["A", "A"], "largest_moves": "Na by 1.8 Å", "r2SCAN_energies_along_it_eV": [0.0, 0.06, 0.12, 0.06, 0.0], "is_the_highest": true}], "a_sequence_of_hops_that_repeats": [1], "at_the_highest_saddle": "Nearest to the guest are 4 O at 2.17 to 2.20 Å."}, "r2SCAN_as_relaxed_by_sites_in_the_supercell_eV": {"72": 0.11, "243": 0.12, "72, for the larger cell's form and saddle": 0.11}, "structures": {"about": "The cells are the host's r²SCAN ones. The atoms are those within 4.5 Å of the guest, in Å from it, as r²SCAN relaxed them. The saddle needn't lie beside the lowest form.", "space_group": "P3_221 (154)", "conventional_cell_ang": [[4.921, 0.0, 0.0], [-2.46, 4.262, 0.0], [0.0, 0.0, 5.416]], "supercell_ang": [[-7.381, 12.785, 0.0], [-7.381, -12.785, 0.0], [0.0, 8.523, 16.249]], "lowest_form": ["Na 0.00 0.00 0.00", "O 0.15 2.13 0.29", "O 0.15 -2.13 -0.30", "O -1.69 -0.76 -1.51", "O -1.70 0.77 1.51", "O 1.19 1.09 -1.83", "O 1.19 -1.10 1.83", "Si -1.34 -2.26 -0.96", "Si -1.34 2.26 0.96", "Si 1.23 2.44 -0.90", "Si 1.23 -2.44 0.90", "Si 2.13 -0.01 2.64", "Si 2.13 0.01 -2.64", "O 3.05 0.65 1.49", "O 3.05 -0.66 -1.49", "O -2.34 -2.66 0.22", "O -2.34 2.66 -0.22", "O 1.17 1.11 3.29", "O 1.17 -1.12 -3.29", "O 2.68 2.61 -0.25", "O 2.68 -2.62 0.25", "Si -2.67 0.07 2.65", "Si -2.67 -0.07 -2.65", "O -1.32 3.29 2.17", "O -1.32 -3.29 -2.17", "O -3.55 1.05 -1.93", "O -3.56 -1.05 1.93", "O 0.78 3.74 -1.70", "O 0.79 -3.75 1.70", "O -1.75 -0.58 3.79", "O -1.75 0.58 -3.80", "Si 3.65 2.04 0.92", "Si 3.65 -2.04 -0.92", "Si -3.76 -2.26 0.88", "Si -3.76 2.26 -0.88"], "highest_saddle": ["Na 0.00 0.00 0.00", "O 0.11 -2.07 0.63", "O -1.85 -0.94 -0.63", "O 0.29 1.88 1.10", "O 1.48 1.19 -1.10", "Si -1.37 -2.37 0.00", "Si 1.39 2.41 0.00", "O 1.30 -1.09 -2.39", "O -1.60 0.58 2.39", "Si 2.35 0.00 -1.82", "Si -1.18 2.04 1.82", "Si 1.22 -2.43 1.79", "Si -2.72 -0.15 -1.79", "O 1.26 -1.17 2.81", "O -1.65 0.50 -2.82", "O 3.22 -0.67 -0.64", "O -2.20 2.45 0.64", "O -1.28 -3.42 -1.19", "O -2.33 -2.81 1.19", "O 2.65 -2.60 1.08", "O -3.58 0.99 -1.08", "O 2.80 2.61 0.70", "O 0.86 3.74 -0.71", "O 3.13 0.57 2.37", "O -1.08 3.00 -2.37", "Si 2.22 -0.08 3.54", "Si -1.18 1.88 -3.54", "Si 3.71 -2.09 -0.03", "Si -3.67 2.17 0.02", "Si 1.25 -2.24 -3.55", "Si -2.57 -0.04 3.55", "O 3.25 0.57 -3.01", "O -1.14 3.10 3.01"]}, "warnings_in_any_run_including_those_set_aside": {"cutoff_below_recommended": "The cutoff of 420 eV is below the recommended 500 eV.", "barrier_in_doubt": "The path is highest at an end point, so it has no barrier, to the accuracy of force_tolerance.", "neb_end_point": "The first end point is at least 0.278 eV higher than another geometry on the same side of the energy maximum, so the barrier from this end point is underestimated.", "lost_moment": "An atom or the cell lost its initial magnetic moment."}, "run_times": ["a first look at one charge, with several r²SCAN relaxations side by side, in our DFT code (73 atoms): 76 s on 16 vCPUs (AMD EPYC).", "a stretch of the search, which is many r²SCAN relaxations and elastic bands, in our DFT code, 2 runs (73 to 244 atoms): 1,160 to 1,702 s each on 16 vCPUs (AMD EPYC).", "r²SCAN single point, in our DFT code, 2 runs (73 atoms): 12 s each on 16 vCPUs (AMD EPYC).", "r²SCAN single point, at the higher cutoff and on the finer mesh, in our DFT code, 2 runs (244 atoms): 43 to 49 s each on 16 vCPUs (AMD EPYC).", "relaxations in r²SCAN and then in HSE06, in our DFT code (73 atoms): 58 s on 16 vCPUs (AMD EPYC).", "elastic bands in r²SCAN and then in HSE06, with their ends' relaxations, in our DFT code (73 atoms): 233 s on 16 vCPUs (AMD EPYC).", "HSE06 single point, in our DFT code (73 atoms): 29 s on 16 vCPUs (AMD EPYC).", "r²SCAN single points that test a closed shell against spin-polarised states, in our DFT code, 3 runs (73 to 244 atoms): 32 to 107 s each on 16 vCPUs (AMD EPYC)."]}